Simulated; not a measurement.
{"formula": "AgCuZrTe3", "space_group": "C2/m", "property": "Seebeck coefficient against doping and temperature", "of": {"carriers": "electrons"}, "method": {"name": "Boltzmann equation at a constant relaxation time, on HSE06's bands with spin–orbit coupling, as our own script fitted them to its levels and r²SCAN's", "program": "The DFT code and BoltzTraP2 26.3.1", "known_error": "In our tests on 16 doped crystals with gaps under 1 eV in r²SCAN, it missed 66 measured coefficients by 20 μV/K in the median, and nine in ten by under 70. Our checks add no k-points between the lines that a note describes, so a value can occasionally be off by several times what they show, above all where many bands cross near an edge, as in a supercell."}, "notes": ["The undoped values hang on the gap, and the coefficient above all on the assumption that electrons and holes have the same relaxation time. At 300 K they hold only for a perfect crystal, since a real one's defects can outnumber so few carriers.", "Each mass is that of one parabolic band with as many electrons and the same conductivity or Seebeck coefficient. Those are of the electrons alone, and count the undoped crystal's own among them.", "While one sign of carrier conducts, the coefficient depends on how the relaxation time changes with energy, and not on its length. The second set of values has scattering in proportion to the density of states, which in doped crystals missed measurements by more, nearly always falling short, and sometimes had the wrong sign.", "The highest power factor is sought among the dopings of 10¹⁷ to 10²¹ per cm³ that give the coefficient the carriers' own sign, and leave the Fermi level within 0.5 eV of the gap.", "Doping only moves the Fermi level in the static crystal's bands, which is crude at 10²¹ per cm³. Phonon drag and polarons are left out, and whether the crystal can be so doped or so heated isn't calculated.", "The remaining notes are on the crystal's structure and ground state.", "r²SCAN+rVV10 puts Cu's and Ag's filled d levels too high, so such a compound's gap is typically 0.6 to 1.1 eV too narrow, and can close.", "With spin–orbit coupling a gap in r²SCAN+rVV10 is usually too narrow, so it needn't be nearer the real one than the gap without."], "caution": "Some of these results are doubtful; see the notes after them.", "structure": {"cell": {"a": 20.537, "b": 4.095, "c": 7.612, "beta": 95.57}, "sites": [["Ag", "4i", 0.2038, 0, 0.4486], ["Cu", "4i", 0.4562, 0, 0.8586], ["Zr", "4i", 0.1453, 0, 0.0577], ["Te", "4i", 0.0716, 0, 0.3452], ["Te", "4i", 0.2542, 0, 0.7998], ["Te", "4i", 0.4149, 0, 0.1685]], "relaxed_in": "r²SCAN+rVV10", "starting_structure": "a calculated one, made by putting other elements into a structure from the Materials Project or the Crystallography Open Database and relaxing it with the learned potential PET-OMat"}, "values": {"net_doping_per_cm3": [1e+18, 1e+19, 1e+20, 1e+21], "seebeck_coefficient_microvolt_per_K": {"300 K": [-575, -376, -180, -22], "600 K": [-428, -428, -231, -58], "900 K": [14, -298, -264, -89]}, "seebeck_coefficient_with_scattering_by_density_of_states_microvolt_per_K": {"300 K": [-552, -355, -165, 3], "600 K": [-50, -402, -216, -18], "900 K": [214, -74, -235, -41]}, "seebeck_coefficient_by_axis_microvolt_per_K": {"best conducting": {"300 K": [-576, -378, -181, -19], "600 K": [-458, -429, -232, -48], "900 K": [-44, -323, -261, -76]}, "second": {"300 K": [-570, -372, -175, -32], "600 K": [-427, -419, -222, -82], "900 K": [45, -284, -265, -117]}, "third": {"300 K": [-564, -366, -173, -56], "600 K": [-54, -435, -253, -125], "900 K": [301, -51, -314, -164]}}, "conductivity_over_relaxation_time_1e18_per_ohm_m_s": {"300 K": [0.034, 0.34, 3.6, 27], "600 K": [0.045, 0.35, 3.5, 27], "900 K": [0.32, 0.44, 3.2, 26]}, "conductivity_over_relaxation_time_by_axis_1e18_per_ohm_m_s": {"best conducting": {"300 K": [0.079, 0.8, 8.5, 68], "600 K": [0.11, 0.83, 8.3, 64], "900 K": [0.67, 1.0, 7.6, 59]}, "second": {"300 K": [0.018, 0.18, 1.8, 9.7], "600 K": [0.022, 0.17, 1.7, 12], "900 K": [0.16, 0.21, 1.5, 12]}, "third": {"300 K": [0.0041, 0.041, 0.41, 4.2], "600 K": [0.0084, 0.043, 0.43, 5.2], "900 K": [0.12, 0.091, 0.47, 5.9]}}, "undoped_seebeck_coefficient_microvolt_per_K": {"300 K": 299, "600 K": 107, "900 K": 66}, "undoped_seebeck_coefficient_with_scattering_by_density_of_states_microvolt_per_K": {"300 K": 835, "600 K": 387, "900 K": 236}, "undoped_seebeck_coefficient_by_axis_microvolt_per_K": {"best conducting": {"300 K": 213, "600 K": 46, "900 K": 8}, "second": {"300 K": 344, "600 K": 114, "900 K": 98}, "third": {"300 K": 686, "600 K": 433, "900 K": 325}}, "undoped_conductivity_over_relaxation_time_1e18_per_ohm_m_s": {"300 K": 6.7e-05, "600 K": 0.033, "900 K": 0.32}, "undoped_conductivity_over_relaxation_time_by_axis_1e18_per_ohm_m_s": {"best conducting": {"300 K": 0.00014, "600 K": 0.07, "900 K": 0.68}, "second": {"300 K": 3.2e-05, "600 K": 0.016, "900 K": 0.16}, "third": {"300 K": 2.7e-05, "600 K": 0.013, "900 K": 0.13}}, "undoped_carriers_of_each_sign_per_cm3": {"300 K": 650000000000000.0, "600 K": 3.5e+17, "900 K": 3.9e+18}, "fermi_level_above_the_conduction_band_bottom_eV": {"300 K": [-0.11, -0.05, 0.03, 0.25], "600 K": [-0.26, -0.14, -0.01, 0.23], "900 K": [-0.32, -0.25, -0.07, 0.21]}, "conductivity_mass_in_electron_masses": {"300 K": [0.84, 0.83, 0.79, 1.0], "600 K": [0.81, 0.81, 0.81, 1.0], "900 K": [0.87, 0.87, 0.88, 1.1]}, "seebeck_mass_in_electron_masses": {"300 K": [1.9, 1.9, 1.7, 0.74], "600 K": [1.4, 1.4, 1.3, 0.99], "900 K": [1.2, 1.2, 1.2, 1.0]}, "highest_power_factor_over_relaxation_time_1e10_W_per_m_K2_s": {"300 K": 12, "600 K": 20, "900 K": 28}, "doping_at_that_power_factor_per_cm3": {"300 K": 1e+20, "600 K": 2e+20, "900 K": 3e+20}, "seebeck_coefficient_at_that_power_factor_microvolt_per_K": {"300 K": -160, "600 K": -178, "900 K": -175}, "gap_of_these_bands_eV": 0.54}, "ground_state": {"method": "r²SCAN+rVV10", "program": "dft", "energy_above_hull_meV_per_atom": 0, "magnetic_order": "none"}, "notes_on_the_results": {"notes": ["The bands are r²SCAN's, corrected by a fit to HSE06's own levels at 36 k-points. Near the edges the fit misses a point that is left out of it by about 6 meV, on average.", "The bands have a gap of 0.54 eV, against a gap of 0.27 eV in r²SCAN with spin–orbit coupling. HSE06 was made self-consistent on a thin k-mesh, which can widen a narrow gap by about 0.05 eV.", "Within 0.3 eV of their bottom, the conduction bands have minima at the zone-boundary point k = (0, 0, 0.5) (one valley), at a point near k = (0.99, 0.39, −0.5) (2 valleys, 0.24 eV higher) and at the zone-boundary point k = (1, 0, −0.5) (one valley, 0.28 eV higher). Here k is in the reciprocal axes of the conventional cell. Valleys with a barrier of under 15 meV between them count as one. Where two bands cross, the interpolation can make the crossing look like a valley.", "The sums count the calculated bands' states within 1.2 eV of the band edges, with BoltzTraP2's limit on the Fermi function's argument (fd._FD_XMAX) set to 60. For the second set, our script finds the mean squared velocity at each energy in bins of 0.005 meV, on up to eight randomly shifted k-meshes.", "BoltzTraP2 interpolated the bands from 490 k-points that symmetry leaves distinct, and misses further points near the edges by about 1 meV. The crystal's lattice planes lie up to 10.2 Å apart, so each k-point near a band edge was put on a line of 12 across the zone, at right angles to those planes. As a check, the sums were repeated with lines of half as many, and with a Fourier series that is smoother from one line to the next, each time with other random shifts. That changes the given tables of Seebeck coefficients and conductivities by 3% or less, with a coefficient's size taken as at least 86 μV/K and at most 500.", "The undoped crystal's own electrons and holes change the coefficient by 10 μV/K or more up to 10¹⁸ per cm³ at 600 K and up to 10¹⁹ at 900 K, and the second set's often at heavier doping and lower temperature too. Those values, of which some even have their sign reversed, hang on the gap, and on giving electrons and holes the same relaxation time.", "The values without an axis are for grains of all orientations side by side. In so low a symmetry the axes are the conductivity's principal ones, which are found anew at each doping and temperature. It can conduct under 5% as well along the third as it does at best, so the coefficient there is of little use, and a few carriers of the other sign can set it."]}, "run_times": {"this_property": ["r²SCAN single point, 2 runs (12 atoms): 12 s (36 k-points) and 27 s (135 k-points) on 4 vCPUs (AMD EPYC).", "r²SCAN single point with band energies, 2 runs (12 atoms, 80 k-points): 10 s (bands at 45 k-points) and 23 s (bands at 131 k-points) on 16 vCPUs (AMD EPYC).", "r²SCAN single point with band energies, 3 runs (12 atoms, 80 k-points, bands at 10 k-points): 18 to 29 s each on 4 vCPUs (AMD EPYC), summing to 76 s.", "r²SCAN+SOC single point with band energies, 7 runs (12 atoms, 60 k-points): from 24 s (bands at 6 k-points) to 84 s (bands at 51 k-points) on 16 vCPUs, summing to 5.7 min.", "Gaussian-process model of a hybrid's correction to the bands, 3 runs: 1 to 2 s each on 4 vCPUs (AMD EPYC), summing to 4 s.", "HSE06+SOC single point with band energies, 4 runs (12 atoms, 15 k-points, light settings): from 60 s (bands at 6 k-points) to 2.6 min (bands at 9 k-points) on 32 vCPUs, summing to 7.0 min.", "r²SCAN+SOC single point with band energies, 3 runs (12 atoms, 60 k-points, bands at 76 k-points): 45 s to 2.4 min each on 16 vCPUs (Intel Xeon), summing to 4.6 min.", "BoltzTraP2, band interpolation and Boltzmann transport, 3 runs (12 atoms, 10 bands): from 13 s (366 irreducible k-points) to 18 s (490 irreducible k-points) on 4 vCPUs, summing to 44 s.", "BoltzTraP2, band interpolation and search for valleys (12 atoms, 10 bands, 268 irreducible k-points): 5 s on 4 vCPUs (Intel Xeon).", "Together these used 6.8 vCPU-hours."]}}